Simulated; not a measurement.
{"formula": "RhSi", "space_group": "P2_13", "property": "phonon-limited electrical resistivity", "method": {"name": "An attempt at harmonic phonons and their coupling to the electrons by linear response in r²SCAN, without spin–orbit coupling, and then at the Boltzmann equation, whose result our own script scales to the converged plasma energy", "program": "dft"}, "notes": ["The DFT code relaxed the crystal again in r²SCAN, where its volume is the same. Linear response gave its harmonic phonons and their coupling to the electrons, on a mesh that stands for a supercell 14 Å wide. The electrons' smearing of 0.4 eV, with which the phonons were calculated, can hide a weak charge-density wave. For the sums over the Fermi surface, the phonons and their coupling were interpolated onto a much denser mesh.", "The remaining notes are on the crystal's structure and ground state.", "A real form can lie above another if it is made at high pressure or temperature. DFT can also misrank two forms, as r²SCAN puts rutile above anatase, and hcp Co above bcc."], "caution": "Some of these results are doubtful; see the notes after them.", "values": {"resistivity_300K_microohm_cm": null}, "structure": {"cell": {"a": 4.682}, "sites": [["Rh", "4a", 0.0974, 0.0974, 0.0974], ["Si", "4a", 0.408, 0.408, 0.408]], "relaxed_in": "r²SCAN", "starting_structure": "a calculated one from the Materials Project"}, "ground_state": {"method": "r²SCAN", "program": "dft", "energy_above_hull_meV_per_atom": 39, "magnetic_order": "none"}, "notes_on_the_results": {"notes": ["No value is given. It is a semimetal or a poor metal, with a plasma energy of 1.4 eV in r²SCAN, whose few carriers depend too much on the functional and the mesh.", "The run's numbers follow all the same. They may be far off.", "By the Boltzmann equation, phonons give a perfect crystal 64.7 μΩ cm at 300 K.", "Carriers, in r²SCAN: a plasma energy of 1.43 eV, 0.12 states per eV per atom at the Fermi level, and a root mean square speed of 0.28 × 10⁶ m/s.", "Scattering: λ = 0.12, and λ_tr = 0.12 with each collision counted by how much it turns the current. Half of λ_tr comes from phonons under 22.5 meV. The lifetime, by Drude's formula, is 37.0 fs.", "In μΩ cm, the resistivity is 1207 λ_tr over the square of the plasma energy in eV, times 0.91 for how fully 300 K excites the phonons, and times 1.01 for the rest: the current favours the states that scatter least, and the bands change within kT of the Fermi level. With only the temperature and the phonons' excitation changed, as in Ziman's formula, it rises by 0.391% per K at 300 K, and falls to 7.39 μΩ cm at 77 K, where that formula errs high. Half of the resistivity at 77 K comes from phonons under 17.2 meV.", "The mean free path, weighted by the current, is 16.0 nm. A square wire 8 nm wide along an edge of the cubic cell would have 168 μΩ cm, if its walls scatter every electron diffusely. Wires in other directions may differ: in our two tests on cubic metals, they gave up to 7% more in NiAl, and about twice as much in ReO₃.", "By Drude's formula, the resistivity is scaled from the plasma energy on the Fermi surface's mesh to the converged one. The mean free path isn't scaled, and its change with the mesh isn't given. With an eighth of the points on the mesh for the Fermi surface, the resistivity comes out within 1%, and the wire's differs by under 1%. The density of states on the mesh for the Fermi surface is 4% below the converged one, so λ is probably about as much too low. The figure that is given for the states at the Fermi level is the converged one, and not the mesh's. The phonons' own mesh wasn't refined. The phonons were calculated directly at none of the wavevectors that would double the primitive cell, so an instability there could be missed.", "The remaining notes are on the crystal's structure and ground state.", "The crystal lies 39 meV per atom above another structure of this formula, one from the Materials Project in space group Pnma."], "on_the_method": {"known_error": "In our tests it gave 0.35 to 1.6 times the measured resistivities of 37 compounds, and typically 0.85 times. Those runs had passed the checks that this one failed."}}, "run_times": {"this_property": ["r²SCAN single point, 2 runs (8 atoms): 7 s (5×5×5 k-mesh) and 7 s (864 k-points) on 4 vCPUs.", "r²SCAN relaxation (8 atoms, 432 k-points, 3 steps): 8 s on 4 vCPUs (AMD EPYC).", "r²SCAN DFPT electron–phonon coupling with its ground state, Boltzmann resistivity and Eliashberg equations (8 atoms, 6×6×6 k-mesh, 3×3×3 q-mesh, 18×18×18 fine k- and q-mesh): 16 min on 60 vCPUs (Intel Xeon).", "Together these used 16 vCPU-hours."]}}